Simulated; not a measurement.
{"formula": "GeAs2Te4", "space_group": "R-3m", "property": "core-level binding energy in X-ray photoemission", "of": {"line": "Ge 3d5/2"}, "method": {"name": "HSE06 without the valence electrons' spin–orbit coupling, with a core electron taken out of one atom in a supercell of 63 atoms, and the valence electrons relaxed (ΔSCF)", "program": "dft", "known_error": "In our tests without moments, this calculation in HSE06 put 15 measured lines of elements past Ti too low by 0.4 to 2.8 eV, so only differences between one element's crystals should be set against measurements."}, "notes": ["The hole leaves the supercell charged. The DFT code adds 0.03 eV for its periodic images, with the electrons' permittivity of 46.1 to 75.2 that it gives in r²SCAN.", "Counted from the valence band's top, an energy tells as much of that top as of the atom's charge, and a spectrum that is counted from the Fermi level would lie higher.", "If the valence band's top is mainly of the p states of Te, spin–orbit coupling would raise it, and the energy with it, by tenths of an eV.", "The energies are the calculation's own, with no measured line to set their scale. In the supercell, the DFT code's search for a lower state of the electrons was off. Satellites, vibrations and surfaces are left out.", "The remaining notes are on the crystal's structure and ground state.", "The ground state's two gaps alone don't show whether spin–orbit coupling has inverted the bands.", "With spin–orbit coupling a gap in r²SCAN+rVV10 is usually too narrow, unless the bands are inverted, so it needn't be nearer the real one than the gap without."], "caution": "The crystal's structure or ground state is in some doubt; see the notes after the results.", "values": {"binding_energy_from_the_valence_band_top_eV": 29.21, "counted_from": "the valence band's top"}, "structure": {"cell": {"a": 4.094, "c": 39.769}, "sites": [["Ge", "3a", 0, 0, 0], ["As", "6c", 0, 0, 0.4237], ["Te", "6c", 0, 0, 0.1295], ["Te", "6c", 0, 0, 0.2896]], "relaxed_in": "r²SCAN+rVV10", "starting_structure": "a calculated one from the Materials Project"}, "ground_state": {"method": "r²SCAN+rVV10", "program": "dft", "energy_above_hull_meV_per_atom": 22, "magnetic_order": "none"}, "notes_on_the_results": {"notes": ["The same calculation in plain r²SCAN gives 30.04 eV. Part of that difference is the core's own, and alike in all of the element's crystals.", "The energies include +0.16 eV, by which a finer search of the k-points moves their zero in the ground state's own functional.", "The remaining notes are on the crystal's structure and ground state.", "In r²SCAN+rVV10, a gap as narrow as this crystal's is often half the real one, or less."]}, "run_times": {"this_property": ["HSE06 single point (7 atoms, 54 k-points): 11 s on 16 vCPUs (AMD EPYC).", "r²SCAN DFPT permittivity and Born charges with their ground state (7 atoms, 196 k-points, 1,323-point k-mesh for the density and further k-points of its own for the field's response): 3.5 min on 16 vCPUs (AMD EPYC).", "pydefect, image-charge correction: 2 s on 4 vCPUs (AMD EPYC).", "HSE06 ΔSCF core-level binding energy from a ground state and a spin-polarised core-hole run (63 atoms, 6 k-points): 38 min on 32 vCPUs (AMD EPYC).", "r²SCAN+rVV10 single point (7 atoms, 54 k-points): 12 s on 4 vCPUs (Intel Xeon).", "r²SCAN single point (7 atoms, 54 k-points): 8 s on 4 vCPUs (Intel Xeon).", "r²SCAN ΔSCF core-level binding energy from a ground state and a spin-polarised core-hole run (63 atoms, 6 k-points): 81 s on 16 vCPUs (AMD EPYC).", "Together these used 21 vCPU-hours."]}}